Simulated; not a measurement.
{"formula": "Tl2Hg2ZrCl6", "space_group": "C2/m", "property": "electric field gradients and quadrupole couplings", "method": {"name": "r²SCAN+rVV10", "program": "dft", "known_error": "These runs use's own PAW data, which differ from the ground state's."}, "notes": ["The gradients are for atoms at rest. Vzz is the tensor's principal value of largest size. A coupling is the size of eQVzz/h, for the isotope's tabulated quadrupole moment Q (Stone, IAEA, INDC(NDS)-0833, 2021). A site's number counts its element's sites in the structure's order.", "Spin–orbit coupling is left out, which can move the gradients at and beside Tl and Hg. In our tests it moved some heavy elements' by next to nothing, and Bi's in Bi₂Se₃ by over half.", "We haven't compared a gradient at Tl and Hg with measurement, so the known error doesn't cover it.", "The remaining notes are on the crystal's structure and ground state.", "The gap of a halide in r²SCAN+rVV10 is typically 25 to 35% too narrow, by our tests.", "With spin–orbit coupling a gap in r²SCAN+rVV10 is usually too narrow, so it needn't be nearer the real one than the gap without."], "caution": "Some of these results are doubtful; see the notes after them.", "values": {"sites": {"Tl": {"Vzz_1e21_V_per_m2": -4.18, "asymmetry": 0.66}, "Hg": {"Vzz_1e21_V_per_m2": 4.38, "asymmetry": 0.89, "Vzz_axis": "towards a neighbouring Tl", "isotope": "201Hg", "quadrupole_coupling_size_MHz": 41.0, "highest_NQR_line_MHz": 23.1}, "Zr": {"Vzz_1e21_V_per_m2": -1.19, "asymmetry": 0.86, "isotope": "91Zr", "quadrupole_coupling_size_MHz": 5.05, "highest_NQR_line_MHz": 1.37}, "Cl1": {"Vzz_1e21_V_per_m2": -4.26, "asymmetry": 0.67, "isotope": "35Cl", "quadrupole_coupling_size_MHz": 8.42, "highest_NQR_line_MHz": 4.51}, "Cl2": {"Vzz_1e21_V_per_m2": 4.26, "asymmetry": 0.83, "isotope": "35Cl", "quadrupole_coupling_size_MHz": 8.41, "highest_NQR_line_MHz": 4.66}}}, "structure": {"cell": {"a": 6.717, "b": 15.194, "c": 6.903, "beta": 112.4}, "sites": [["Tl", "4g", 0, 0.3232, 0], ["Hg", "4h", 0, 0.3104, 0.5], ["Zr", "2a", 0, 0, 0], ["Cl", "4i", 0.3961, 0, 0.1969], ["Cl", "8j", 0.0358, 0.116, 0.7652]], "relaxed_in": "r²SCAN+rVV10", "starting_structure": "a calculated one from the Alexandria database"}, "ground_state": {"method": "r²SCAN+rVV10", "program": "dft", "energy_above_hull_meV_per_atom": 101, "magnetic_order": "none"}, "notes_on_the_results": {"notes": ["Where the asymmetry is near 1, Vzz's sign and axis say little.", "The remaining notes are on the crystal's structure and ground state.", "The crystal's relaxation moved far from the starting structure.", "The crystal's strongest bonds, judged by their lengths, formed layers before its relaxation, and now form a three-dimensional network."]}, "run_times": {"this_property": ["r²SCAN+rVV10 single point with electric field gradients (11 atoms, 120 k-points): 32 s on 4 vCPUs (Intel Xeon)."]}}